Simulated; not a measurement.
{"formula": "RbMnSbTe3", "space_group": "P2_1/m", "property": "magnetic ground state among collinear orders", "method": {"name": "r²SCAN+rVV10", "program": "dft", "known_error": "On insulators without a U in our tests, it told rightly whether a magnet has a net moment or is an antiferromagnet in 124 of 135, missed measured ordered moments by 0.4 μB on average, and gave an order to 9 of 22 that really have none. Its competing phases and elements may have used any of our builds. Put on one zero, their energies agreed within 0.13 meV per atom in nine of ten, but about one magnetic run in fifty ended in another state."}, "notes": ["The moments are spins alone, and a site's is that within a sphere whose radius is about 0.4 of its atom's shortest bond.", "The values with spin–orbit coupling rest on a further run, with no atom moved and the spins started along c. All the others leave it out.", "Without a U, the gap in r²SCAN+rVV10 of a compound with moments on an open d shell can be several times too narrow.", "With spin–orbit coupling a gap in r²SCAN+rVV10 is usually too narrow, so it needn't be nearer the real one than the gap without."], "caution": "Some of these results are doubtful; see the notes after them.", "values": {"magnetic_order": "antiferromagnetic", "kind_of_order_is_decided_in_this_method": true, "net_moment_μB_per_formula_unit": 0.0, "site_moments_μB": {"Mn": [4.28, -4.28]}, "with_spin_orbit": {"sizes_of_spin_moments_μB": {"Mn": 4.27}}, "without_it_on_the_same_k_points": {"sizes_of_spin_moments_μB": {"Mn": 4.28}}, "list_of_orders": [{"order": "the ground state's order (spins opposed in all of the Mn–Mn pairs at 3.28 Å, none at 9.08 Å and all at 9.40 Å)", "energy_meV_per_magnetic_atom": -138}, {"order": "spins opposed in all of the Mn–Mn pairs at 3.28 Å, all at 9.08 Å and none at 9.40 Å", "energy_meV_per_magnetic_atom": -138}, {"order": "spins opposed in all of the Mn–Mn pairs at 3.28 Å, all at 9.08 Å and all at 9.40 Å", "energy_meV_per_magnetic_atom": -137}, {"order": "spins opposed in all of the Mn–Mn pairs at 3.28 Å, none at 9.08 Å and none at 9.40 Å", "energy_meV_per_magnetic_atom": -137}, {"order": "parallel spins", "energy_meV_per_magnetic_atom": 0}]}, "structure": {"cell": {"a": 9.902, "b": 4.432, "c": 10.419, "beta": 107.74}, "sites": [["Rb", "2e", 0.2007, 0.25, 0.242], ["Mn", "2e", 0.0774, 0.25, 0.6017], ["Sb", "2e", 0.6675, 0.25, 0.126], ["Te", "2e", 0.1181, 0.25, 0.8728], ["Te", "2e", 0.54, 0.25, 0.8395], ["Te", "2e", 0.7954, 0.25, 0.468]], "relaxed_in": "r²SCAN+rVV10", "starting_structure": "a calculated one from the Alexandria database"}, "ground_state": {"method": "r²SCAN+rVV10", "program": "dft", "energy_above_hull_meV_per_atom": 11}, "notes_on_the_results": {"notes": ["By their coarse meshes of k-points, the list's energies can be several meV off.", "Spins are opposed in all of the Mn–Mn pairs at 3.13 Å and in none at 4.43 Å. The spins form (001) layers 2.0 to 7.9 Å apart, two up and two down.", "This is the lowest state found from nine collinear starts. The list's distances and energies, per Mn, are from rougher runs with fewer k-points, on the structure relaxed from parallel spins. With the two compared states relaxed and with the full k-points, this state lies 159 meV per Mn below parallel spins. The list leaves out further states, from −103 up.", "The ground state's band edges weren't searched for again with spin–orbit coupling, so its gap with that may be too wide."]}}